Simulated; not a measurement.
{"formula": "Ca3Cu4", "space_group": "Cmcm", "property": "plasma frequency and Fermi velocity", "method": {"name": "r²SCAN", "program": "The DFT code and BoltzTraP2 26.3.1", "known_error": "In our tests on 28 metals, its plasma frequencies missed the measured ones by 13% in the median and were mostly too high, most of all in the magnets Fe and FeSn, at 1.7 and 2.6 times the measured."}, "notes": ["BoltzTraP2 interpolated the bands from 2316 irreducible k-points. The sums over the Fermi surface are at 300 K, without spin–orbit coupling. The plasma frequency is Drude's, unscreened. All electrons are taken to have one mean free path λ, which isn't calculated. Correlations that make electrons heavier are left out."], "structure": {"cell": {"a": 4.245, "b": 10.45, "c": 13.197}, "sites": [["Ca", "4c", 0, 0.0146, 0.25], ["Ca", "8f", 0, 0.2729, 0.6039], ["Cu", "4a", 0, 0, 0], ["Cu", "4c", 0, 0.3227, 0.25], ["Cu", "8f", 0, 0.4402, 0.0836]], "relaxed_in": "r²SCAN", "starting_structure": "a calculated one from the Alexandria database"}, "values": {"plasma_frequency_eV": 3.72, "rms_fermi_velocity_1e5_m_per_s": 4.56, "resistivity_times_mean_free_path_1e-16_ohm_m2": 17.6, "lowest_plasma_frequency_eV": 2.79, "highest_plasma_frequency_eV": 4.26, "resistivity_times_mean_free_path_along_best_axis_1e-16_ohm_m2": 14.2, "resistivity_times_mean_free_path_along_worst_axis_1e-16_ohm_m2": 27.0}, "ground_state": {"method": "r²SCAN", "program": "dft", "energy_above_hull_meV_per_atom": 9, "magnetic_order": "none"}, "notes_on_the_results": {"notes": ["The plasma frequency is 4.26 eV along c, 3.95 along a and 2.79 along b, with a root mean square of 3.72. On their own k-mesh, these sums have 0.53 states per eV and atom at the Fermi level.", "The resistivity times λ is 14.2 × 10⁻¹⁶ Ω m² along c, 15.9 along a and 27.0 along b, with a harmonic mean of 17.6."]}, "run_times": {"this_property": ["r²SCAN single point with band energies, 12 runs (14 atoms, 160 k-points): from 15 s (bands at 60 k-points) to 48 s (bands at 320 k-points) on 16 vCPUs (AMD EPYC), summing to 7.2 min.", "BoltzTraP2, band interpolation and Boltzmann transport, 5 runs (14 atoms, 8 bands): from 3 s (60 irreducible k-points) to 30 s (2,316 irreducible k-points) on 4 vCPUs (AMD EPYC), summing to 49 s.", "Together these used 2.0 vCPU-hours."]}}